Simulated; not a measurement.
{"formula": "LaPS", "space_group": "Pnma", "property": "lattice thermal conductivity", "of": {"temperature_K": 300}, "method": {"name": "the phonons' Boltzmann equation with three-phonon, four-phonon and isotope scattering but none by electrons, and wave-like tunnelling between branches, on forces from r²SCAN", "program": "The DFT code, phono3py 4.13 and FourPhonon 1.3, with our own scripts for the force constants", "known_error": "In our test of r²SCAN near 300 K on 44 crystals that are bonded in three dimensions, it lay typically 13% above single crystals' measured values and 50% above polycrystals', and one in ten was off by a factor of 2. None of those was a metal or a magnet, or held hydrogen."}, "notes": ["The crystal is taken as perfectly ordered, and any mixing of its elements on one kind of site, as in a solid solution, would usually lower the conductivity, and greatly if their masses differ widely.", "The conductivity is a mean over directions, for the perfect lattice as it is at 0 K, whether or not that survives to this temperature.", "The force constants were fitted to the forces in 118 randomly displaced supercells, without the long-range forces of Born charges, which need a gap.", "In r²SCAN the crystal has no gap, or one of under 0.1 eV. Heat that electrons carry, which is most of a good metal's, is left out, and so is their scattering of phonons. In our test, InAs, InSb and black phosphorus, whose calculated gaps are under 0.1 eV, came within 13% of their measured conductivities. Cu, TiC and θ-TaN came within 15% of the lattice's part in published calculations that have that scattering, but W was 4 times as high. Al was about 2 to 3.5 times as high as published even without it. TiN, HfN, TaC and NbC, which were checked for their high values, were 4 to 9 times as high as published lattice parts.", "The strongest bonds set the cubic forces' share, which says little of a loosely held atom.", "The carriers' medians are weighted by the heat that each mode carries, and that of the free path needn't be the product of the other two. These medians follow whichever modes still carry the heat, so more scattering can raise them.", "The carriers' speed along a direction is only its part that way, and the figures that name no direction are of the mean.", "Branches are counted from the lowest at each wavevector.", "The phonons' mesh has 765 wavevectors, and a listed mode's share of the heat is that of all its equivalent wavevectors together. The modes nearest Γ also stand for the longer waves that the mesh misses, so their shares, and those of the lowest frequencies, depend on the mesh.", "Tunnelling between branches is in the conductivity, and is left out of the shares of the heat and of the medians.", "The heat capacity and the diffusivity too are the vibrations' alone.", "The supercells' electrons are smeared by 0.2 eV, which weakens any anomaly that comes from the Fermi surface.", "Wavevectors q are in the reciprocal axes of the conventional cell.", "The remaining notes are on the crystal's structure and ground state.", "A crystal with this formula and space group has been made, but this one began from another, predicted structure, and needn't have the same arrangement of atoms."], "caution": "The crystal's structure or ground state is in some doubt; see the notes after the results.", "values": {"conductivity_W_per_m_K": 6.7, "conductivity_by_axis_W_per_m_K": {"a": 3.4, "b": 9.7, "c": 7.0}, "isotopically_pure_conductivity_W_per_m_K": 6.7, "conductivity_in_100_nm_grains_W_per_m_K": 4.7, "conductivity_by_axis_within_one_100_nm_grain_W_per_m_K": {"a": 2.0, "b": 7.2, "c": 4.8}, "frequency_below_which_heat_is_carried_in_100_nm_grains_cm-1": {"50%": 90, "90%": 241}, "percent_of_heat_by_the_lowest_three_branches_in_100_nm_grains": 29, "lattice_thermal_diffusivity_mm2_per_s": 4.0, "isochoric_heat_capacity_MJ_per_m3_K": 1.67, "heat_carriers": {"median_free_path_nm": 27, "median_speed_km_per_s": 2.7, "median_lifetime_ps": 11, "percent_of_heat_capacity_that_carries_half_the_heat": 2.6}, "heat_carriers_along_the_best_direction": {"median_speed_km_per_s": 2.3, "median_lifetime_ps": 8.7, "percent_of_heat_capacity_that_carries_half_the_heat": 2.7}, "heat_carriers_along_the_worst_direction": {"median_speed_km_per_s": 2.1, "median_lifetime_ps": 17, "percent_of_heat_capacity_that_carries_half_the_heat": 0.32}, "frequency_below_which_heat_is_carried_cm-1": {"50%": 74, "90%": 183}, "percent_of_heat_by_frequency_cm-1": {"0 to 50": 32, "50 to 100": 36, "100 to 150": 16, "150 to 200": 8, "200 to 250": 3, "250 to 300": 5, "over 300": 1}, "percent_of_heat_by_branch": {"1": 15, "2": 13, "3": 12, "4": 6, "5": 11, "6": 4, "7 to 36": 39}, "modes_that_carry_the_most_heat": [{"branch": 3, "at": "q = (0, 0, 1/15)", "equivalent_wavevectors": 2, "frequency_cm-1": 29, "speed_km_per_s": 5.2, "lifetime_ps": 89, "percent_of_heat": 2.6}, {"branch": 1, "at": "q = (0, 1/17, 0)", "equivalent_wavevectors": 2, "frequency_cm-1": 14, "speed_km_per_s": 2.8, "lifetime_ps": 240, "percent_of_heat": 1.8}, {"branch": 2, "at": "q = (1/3, 0, 0)", "equivalent_wavevectors": 2, "frequency_cm-1": 18, "speed_km_per_s": 2.8, "lifetime_ps": 140, "percent_of_heat": 1.6}, {"branch": 3, "at": "q = (0, 1/17, 0)", "equivalent_wavevectors": 2, "frequency_cm-1": 29, "speed_km_per_s": 5.6, "lifetime_ps": 52, "percent_of_heat": 1.6}, {"branch": 5, "at": "q = (1/3, 1/17, 1/15)", "equivalent_wavevectors": 8, "frequency_cm-1": 52, "speed_km_per_s": 4.9, "lifetime_ps": 16, "percent_of_heat": 1.4}, {"branch": 5, "at": "q = (1/3, 1/17, 0)", "equivalent_wavevectors": 4, "frequency_cm-1": 42, "speed_km_per_s": 4.3, "lifetime_ps": 36, "percent_of_heat": 1.4}, {"branch": 1, "at": "q = (1/3, 0, 1/15)", "equivalent_wavevectors": 4, "frequency_cm-1": 24, "speed_km_per_s": 2.9, "lifetime_ps": 78, "percent_of_heat": 1.4}, {"branch": 1, "at": "q = (0, 1/17, 1/15)", "equivalent_wavevectors": 4, "frequency_cm-1": 21, "speed_km_per_s": 2.8, "lifetime_ps": 83, "percent_of_heat": 1.2}], "heat_capacity_weighted_anharmonic_linewidth_percent_of_frequency": 1.2, "cubic_forces_at_classical_thermal_displacements_percent_of_harmonic": 17, "four_phonon_percent_of_heat_carrying_phonons_scattering": 4, "tunnelling_percent_of_conductivity": 2}, "structure": {"cell": {"a": 17.561, "b": 3.849, "c": 4.075}, "sites": [["La", "4c", 0.1427, 0.25, 0.2129], ["P", "4c", 0.0042, 0.25, 0.67], ["S", "4c", 0.3143, 0.25, 0.2162]], "relaxed_in": "r²SCAN", "starting_structure": "a guess, made by putting other elements into another crystal's structure, and relaxing or resizing it with learned potentials"}, "ground_state": {"method": "r²SCAN", "program": "dft", "energy_above_hull_meV_per_atom": 62, "magnetic_order": "none"}, "notes_on_the_results": {"notes": ["The conductivity would be 5% higher without four-phonon scattering, and 2% lower in the relaxation-time approximation.", "Our own correction for the longest sound waves, which phono3py's mesh samples poorly, gives 9% of the conductivity.", "The grains' walls are taken to scatter every phonon. The conductivity in grains includes 0.14 W/(m K) of tunnelling, which was calculated again with the walls' scattering added to the modes' widths. The values by axis within one grain include tunnelling.", "By the fitted force constants, the lowest optical mode at Γ is 46 cm⁻¹, moving the atoms mostly along c, with 80% of its kinetic energy on La and 19% on S; and the lowest mode of the waves that double the cell, at q = (1/2, 0, 0), is 26 cm⁻¹, moving the atoms mostly along c, with 71% of its kinetic energy on La, 16% on S and 13% on P. Under 40 cm⁻¹ the fit can be off by tens of cm⁻¹, and can hide a weak instability. A mode can be low because its atoms are heavy, so these shares needn't show which atom is held most loosely.", "A separate calculation of its harmonic spectrum, by frozen waves, found no imaginary mode at its own wavevectors.", "The remaining notes are on the crystal's structure and ground state.", "The crystal lies 62 meV per atom above another structure of this formula, one from the Materials Project in space group Pnma too but with its atoms arranged differently.", "The ground state's bands, in r²SCAN, touch or overlap only slightly, and that functional can close a real gap."]}, "run_times": {"this_property": ["Drawing of randomly displaced supercells: 1 s on 4 vCPUs (Intel Xeon).", "r²SCAN single point, 122 runs: from 22 s (36 atoms, 30 k-points) to 2.1 min (60 atoms, 32 k-points) on 16 vCPUs, summing to 2.1 h.", "phono3py and FourPhonon, phonon Boltzmann transport with three-phonon scattering and randomly sampled four-phonon processes, after a fit of force constants to given forces (12 atoms, 765 three-phonon q-points): 4.1 min on 16 vCPUs (AMD EPYC).", "Together these used 35 vCPU-hours."]}}